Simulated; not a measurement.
{"material": "amorphous Zn₅₅Sn₃₀In₁₅ oxide", "nominal_atomic_percent": {"In": 6.32, "O": 57.89, "Sn": 12.63, "Zn": 23.16}, "how_its_cells_were_made": "The learned potential PET-MAD-S 1.6 cooled 6 melts of about 97 atoms (starting temperature 3300 to 3500 K) at 72 to 230 K/ps, with its pressure corrected to DFT's, to 45% of their starting temperature, and then to 300 K in a few ps. VASP, in r²SCAN+rVV10 without spin, then relaxed each glass's atoms and volume at 0 K. Springs kept the hot anions from pairing. So fast a quench leaves more disorder than a real glass has, and the composition may really crystallise or unmix.", "cell": "Number 2 of 6. One cell's values scatter about the glass's.", "atoms_in_the_cell": {"In": 6, "O": 56, "Sn": 12, "Zn": 23}, "structure": {"method": "A learned potential's quench, last relaxed in r²SCAN+rVV10 by our DFT code.", "cubic_cell_side_angstrom": 10.679, "positions_angstrom": {"In": [[6.61, 5.76, 0.71], [7.83, 0.1, 8.73], [5.61, 8.7, 2.81], [0.3, 9.4, 9.81], [3.99, 4.38, 9.74], [8.48, 7.23, 3.45]], "O": [[7.39, 7.4, 1.68], [8.81, 2.0, 9.34], [0.04, 3.09, 5.83], [6.28, 1.14, 9.8], [5.52, 1.7, 3.21], [1.75, 8.07, 0.32], [7.3, 6.89, 8.0], [5.7, 5.15, 2.59], [9.54, 5.62, 4.23], [2.87, 1.32, 4.4], [1.47, 6.04, 6.08], [4.54, 7.28, 6.98], [6.99, 10.44, 4.75], [7.92, 2.65, 4.28], [8.14, 1.26, 6.85], [4.3, 9.47, 4.52], [1.34, 8.79, 7.97], [10.45, 7.78, 2.72], [9.12, 9.36, 7.78], [1.71, 8.39, 4.55], [6.4, 9.51, 7.27], [7.99, 4.65, 10.14], [8.3, 3.93, 7.07], [4.13, 7.44, 2.04], [5.42, 4.32, 8.09], [9.61, 7.93, 10.45], [2.92, 5.04, 0.79], [3.3, 2.5, 9.24], [6.94, 9.14, 9.87], [9.49, 8.47, 4.96], [3.57, 0.02, 6.96], [4.22, 10.14, 1.58], [1.62, 5.61, 3.06], [10.59, 5.12, 0.88], [0.34, 0.94, 8.0], [0.91, 2.4, 0.57], [5.14, 6.46, 10.04], [9.58, 10.55, 0.25], [9.35, 0.29, 3.16], [6.65, 7.62, 4.38], [1.09, 10.61, 2.31], [5.68, 3.68, 0.38], [10.35, 6.2, 8.37], [3.36, 3.59, 2.9], [0.19, 2.81, 3.02], [0.57, 0.08, 5.26], [4.3, 8.98, 9.57], [1.93, 0.02, 10.05], [5.33, 1.77, 6.22], [5.71, 4.27, 5.43], [2.83, 5.5, 8.29], [3.99, 6.07, 4.7], [0.4, 3.57, 8.57], [8.25, 2.12, 1.55], [6.92, 10.09, 1.91], [3.11, 3.57, 6.32]], "Sn": [[4.19, 5.26, 6.75], [7.43, 0.97, 3.15], [3.64, 5.64, 2.71], [5.74, 7.97, 8.58], [7.03, 2.82, 6.04], [1.33, 4.0, 1.72], [0.6, 6.64, 4.44], [7.37, 2.69, 10.49], [5.35, 10.47, 5.92], [9.75, 2.43, 7.56], [0.07, 9.58, 3.71], [10.26, 1.25, 1.55]], "Zn": [[2.91, 9.87, 8.59], [5.5, 10.32, 0.09], [2.39, 9.82, 1.05], [1.3, 4.3, 6.99], [3.56, 7.46, 0.09], [1.47, 1.89, 9.4], [3.86, 2.08, 7.53], [8.07, 9.25, 6.03], [4.0, 2.93, 4.7], [6.05, 5.84, 4.44], [2.47, 10.33, 5.39], [9.03, 7.51, 8.57], [3.84, 0.66, 2.94], [1.41, 6.86, 7.95], [9.57, 3.7, 4.29], [0.11, 10.0, 6.99], [1.05, 1.95, 4.63], [10.13, 4.86, 9.71], [3.48, 7.82, 5.34], [0.26, 7.0, 0.93], [7.26, 5.03, 8.27], [5.22, 3.24, 2.18], [8.23, 9.02, 0.7]]}}, "density": {"method": "The volume that VASP's r²SCAN+rVV10 gave after the learned potential's quench.", "known_error": "It was 4% from the measured density (root mean square) in 45 oxide glasses and dense films.", "g_per_cm3": 6.15}, "thermal_conductivity": {"method": "Calculated by the harmonic theory of Allen and Feldman, in r²SCAN+rVV10 without spin, by our plane-wave PAW DFT code. That relaxed the cell's atoms again at its volume, to 0.003 eV/Å, and found its force constants by perturbation theory, at 500 eV and Γ. They were interpolated to 4×4×4 wavevectors, with the long-ranged forces of the Born charges. A mode's diffusivity sums its couplings to the others by the heat flux, and we gave that sum's delta function a Gaussian's standard deviation of 1 meV, which is four spacings of the lower half of the modes. The modes have Bose–Einstein statistics, and the structure is frozen at every temperature. Anharmonicity, the long free paths of sound waves, any electrons' heat and a film's interfaces are left out.", "known_error": "It usually reads low, and it failed its check on films. For about 55 bulk oxide glasses at room temperature, it gave a median 0.8 of the measured value, and 0.65 to 1.1 for eight in ten. About a quarter of those were measured as diffusivities, which we multiplied by our own heat capacities. For 19 oxide and nitride films the median was 0.8 too, but that range was 0.5 to 1.6, and it predicted the changes between one laboratory's films no better than assuming none. In–Zn and In–Ga–Zn oxides read 0.45 to 0.75, and no oxide of Hf or Zr could be checked. Other temperatures are nearly unchecked, and the cold values can be much lower still, as Si₃N₄'s was at 100 K.", "at_300_k_w_per_m_k": 0.774, "along_x_y_and_z_at_300_k_w_per_m_k": [0.794, 0.797, 0.731], "by_temperature_w_per_m_k": {"100 K": 0.445, "150 K": 0.578, "200 K": 0.669, "250 K": 0.731, "300 K": 0.774, "400 K": 0.826, "500 K": 0.854, "600 K": 0.87}}, "dielectric_response": {"method": "Perturbation theory in r²SCAN+rVV10 by our DFT code, on a shifted 2×2×2 mesh, with the ions' part from the harmonic modes at Γ. One soft mode can dominate that part in a cell.", "known_error": "These weren't themselves checked against measurements. In 356 oxide cells both constants were a median 2% above those of a method in VASP, whose static constant erred by about 25% against measured oxides. That one was 1.6 to 1.8 times too high for five of nine films with much La or Zr, and only 0.4 to 0.6 of the four highest measured constants, those of Nb₂O₅, SrTa₂O₆, LaLuO₃ and a bismuth borate.", "electronic_dielectric_constant": 4.31, "static_dielectric_constant": 14.6, "mean_born_charges_e": {"In": 3.18, "O": -2.07, "Sn": 3.95, "Zn": 2.14}}, "notes_on_the_results": {"remarks": ["2 of the 6 melts showed Bragg peaks at first, and ended amorphous only when cooled again, faster."]}, "run_times": ["r²SCAN+rVV10 relaxation, perturbation theory with a field and Allen–Feldman sums in our DFT code (97 atoms): 608 s on 16 vCPUs (AMD EPYC)."]}